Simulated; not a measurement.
{"formula": "Li6HgSn", "space_group": "R-3m", "property": "orbital make-up of the electronic states", "method": {"name": "r²SCAN, with Löwdin's projections of the states", "program": "our DFT code", "known_error": "In our tests on 61 crystals, our DFT code and VASP agreed within 0.05 eV on a centre and 1 point on a share nine times in ten, but another choice of orbitals often changes a share by 10 to 60% of itself, and typically moves a centre by 0.1 eV, or by 0.3 for an early metal's d and 0.7 for a metal's p."}, "notes": ["Our DFT code projects the states on free atoms' orbitals, made orthogonal by Löwdin's method, and our own script averages over energy, so counts and shares are approximate.", "A shell's centre is the mean energy of the middle 80% of its filled states, over all its element's atoms, and its marks are the means around their 10% and 90% points. Its count includes its share of the bonds, so a formally empty shell has one too.", "Energies are from the Fermi level, and states are counted down to −17 eV. A shell may have gaps between its marks, so its centre is a mean and needn't be a level. Weight in a distant band can pull a mark far out, and the centre too.", "Densities of states are of both spins, and are converged to about 5%, except beside narrow peaks and in dips. Those at the Fermi level are averaged over about 0.1 eV, so beside a steep edge they take in its tail.", "These states are calculated without spin–orbit coupling, which would split Hg 5d and Sn 5p."], "caution": "Some of these results are doubtful; see the notes after them.", "structure": {"cell": {"a": 4.637, "c": 22.617}, "sites": [["Li", "6c", 0, 0, 0.1243], ["Li", "6c", 0, 0, 0.2419], ["Li", "6c", 0, 0, 0.3736], ["Hg", "3a", 0, 0, 0], ["Sn", "3b", 0, 0, 0.5]], "relaxed_in": "r²SCAN", "starting_structure": "a calculated one from the Alexandria database"}, "values": {"filled_shells": {"Hg 5d": {"electrons_per_atom": 10.0, "centre_eV": -7.6, "lower_mark_eV": -7.7, "upper_mark_eV": -7.5}, "Sn 5s": {"electrons_per_atom": 1.6, "centre_eV": -7.08, "lower_mark_eV": -7.7, "upper_mark_eV": -3.9}, "Sn 5p": {"electrons_per_atom": 4.1, "centre_eV": -1.66, "lower_mark_eV": -2.8, "upper_mark_eV": -0.5}}, "states_at_the_fermi_level_per_eV_per_atom": 0.32, "mean_states_per_eV_per_atom_in_ranges_from_the_fermi_level": {"−1.5 to 0 eV": 0.33, "−0.3 to 0 eV": 0.32, "0 to 0.3 eV": 0.32, "0 to 1.5 eV": 0.25}, "shares_at_the_fermi_level_percent": {"Sn 5p": 26, "Sn 5s": 3, "the rest": 70}, "states_at_the_fermi_level_per_eV_per_atom_of_its_element": {"Hg 5d": 0.006, "Sn 5s": 0.076, "Sn 5p": 0.68}}, "ground_state": {"method": "r²SCAN", "program": "our DFT code", "energy_above_hull_meV_per_atom": 11, "magnetic_order": "none"}, "notes_on_the_results": {"notes": ["Within 1.5 eV of the Fermi level the density of states, per eV and atom and averaged over about 0.1 eV, is highest (0.38) at −1.25 eV. It stays above half of that from −2.98 to +1.38 eV, which reaches beyond those 1.5 eV. Within 1.5 eV of the Fermi level it is lowest (0.16) at the upper end of that range.", "The rest of the states lies in shells that aren't named, such as most elements' outer s, or in no orbital, as between the atoms. At the Fermi level it is so large that the named shells are a poor description. Most metals' empty p shells aren't projected on, so their neighbours' counts and shares take in part of that weight."]}, "run_times": {"this_property": ["Our DFT code, r²SCAN single point with density of states (8 atoms, 9×9×9 k-mesh, 17×17×17 k-mesh for the density of states): 20 s on 16 vCPUs (Intel Xeon)."]}}